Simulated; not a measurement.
{"film": "amorphous In–Ga–Zn oxide (In:Ga:Zn = 1:1:2)", "defect": "one added H", "method": "Plane-wave PAW DFT in VASP 6.6.1, with the potentials In_d, Ga_d_GW, Zn, O and H, at 450 eV, in a periodic amorphous cell of about 72 metal atoms, made self-consistent at the one k-point (¼, ¼, ¼). Each run begins with a rough one in PBEsol, which in a charged cell gives a BRMIX warning, as it starts from neutral atoms. Every run is a single point at a structure that r²SCAN relaxed in our DFT code, in a cell that a learned potential had quenched. A defect's structure is a minimum from a search about one site. It needn't be the lowest there, nor its charge the stable one. The cell has one defect for about 100 O, and a uniform background cancels any charge. Its O are matched to the perfect film's by the least movement, which also names any vacant site, and a distance from the defect is from the nearest of that site and its H. r²SCAN and LAK are meta-GGAs, and HSE06 is a screened hybrid. A shift is a core electron's binding energy, as XPS sees it, less its element's mean in the perfect cell. An initial-state shift has no hole, and is that of the depth of r²SCAN's 1s level, for the metals too. A shift with the hole comes from the cost in total energy of taking an electron from one atom's O 1s, In 3d, Ga 2p or Zn 2p shell and out of the cell, while the valence electrons relax, without spin, and the atoms and the other core electrons are held. That cost less the 1s level's depth is set against its mean over eight O, or two atoms of that metal, drawn at random from the perfect cell, and the difference is added to the initial-state shift. A defect's cell is aligned with the perfect one on the levels of the half of the atoms that lie furthest from the defect. The atoms described are any hydroxyl's O, the nearest metal to any H on metal and, where electrons are trapped, the nearby metal or pair of metals whose spheres gain most s electrons in r²SCAN. Beside an H, those must also match the metals that hold the electrons in our DFT code. If that leaves no O or no metal, the most changed one is added, which is that within 4 Å whose 1s level the defect moves most, up or down. In, Ga and Zn count as bonded to O within 2.65, 2.35 and 2.5 Å, and to H within 2.45, 2.2 and 2.25, and H to O within 1.3.", "film's_making": "The film is modelled by 8 cubic, periodic and stoichiometric cells of 162 atoms, with no surface and no hydrogen of their own. A learned potential cooled each from a melt, at 30 K/ps from 1,900 to 700 K, at no pressure. Most compositions were cooled more slowly, but those like this one then tend to crystallise. r²SCAN relaxed the cells to zero pressure, though a cube keeps a shear stress of about 1 GPa, and aged them: it put a vacancy (neutral, and +2) or a proton at each O, or a hydride beside each metal atom, relaxed, undid that and relaxed again, and kept any form that was over 0.04 eV lower with no O–O or metal–metal bond. A wider search can still find lower ones. A sputtered or ALD film isn't made so, and its structure may differ.", "known_errors": "An initial-state shift can have the wrong sign beside a defect: in our first 450 or so defects, r²SCAN's hole added 0.4 to 1.0 eV at a hydroxyl, and took 0.3 to 1.0 eV from a metal with trapped electrons, 0.2 ± 0.1 from a hydride's metal and 0.1 ± 0.2 from an O beside a vacancy. Beside a charged defect that was alone, with no free carriers, the shifts would be roughly 0.2 eV higher for each positive charge and lower for each negative one, which can be 100% of them, and that isn't added. The few drawn atoms leave the zero of the shifts with a hole unsure by about 0.04 eV, or 8% of a shift of 0.5 eV. In five defects' cells, a cutoff of 600 eV or four k-points moved r²SCAN's shifts by at most 0.01 eV, or 2% of their mean size. Between gases, such shifts were within about 5% of those of PySCF with all electrons, though each metal had only two or three gases. No larger cell was tried, and no second code has repeated a film.", "lab_check": "Against hydroxyls' measured O 1s shifts in eight crystalline hydroxides and oxyhydroxides, r²SCAN's were 14% (0.16 eV) off on average, mostly too small, which passes our bar of 25%. LAK's and HSE06's were 12% off. In amorphous InGaZnO₄, ZnGa₂O₄ and ZnAl₂O₄, seven separations of O 1s from a metal's line, less the same in that metal's own oxide, were 92% (0.23 eV) off in r²SCAN, which misses that bar, though the sources themselves scatter by 0.1 to 0.3 eV. The shifts of metal–metal bonds in GaSe and InSe had the right sign and were 33% too small, but are too few for a test. No shift at a vacancy or a hydride was checked.", "series": "XPS shifts: added H atoms in amorphous In–Ga–Zn oxide (In:Ga:Zn = 1:1:2)", "cell": {"name": "cell 2, site 153", "atoms_with_no_defect": "In18 Ga18 Zn36 O90", "side_Å": 12.79, "film's_density_g/cm³": 5.67}, "charge": "−1", "hydrogen_is": "a hydroxyl", "atoms_within_4_Å_of_the_defect_or_described_below,_by_their_numbers_in_this_cell,_xyz_in_Å": "H 162: 0.00 0.00 0.00; O 123: -0.45 0.73 0.51; O 76: 0.37 -1.55 -0.39; In 13: -2.43 -0.23 0.56; In 14: 1.17 -1.68 1.54; Zn 38: 0.88 1.82 1.65; O 153: 1.65 0.18 -2.16; Zn 63: -1.24 2.41 -0.52; O 128: -2.25 0.76 -1.42; In 8: -0.38 0.69 -2.74; O 84: 2.61 1.13 0.42; O 157: 1.48 0.13 2.67; Zn 59: 1.83 -1.83 -1.68; O 90: -2.30 -2.26 0.47; In 10: -0.98 -2.96 -1.17; Ga 27: 2.84 1.43 -1.38; O 130: 0.27 3.44 0.29; O 95: -1.13 -1.16 -3.16; O 82: -2.39 0.13 2.63; O 134: -0.37 2.75 -2.43; O 112: -0.32 -2.17 2.96; O 87: -2.40 2.96 1.06; Zn 65: 3.12 -3.29 0.74", "about_this_form": ["Its H is bonded as at charge +1, and metals nearby trap the two further electrons. Except in Ga-rich films with no In, such forms nearly always lie over their site's form at +1 in HSE06, even with the Fermi level at the conduction edge."], "atoms": [{"line": "O 1s of atom 123", "is": "a hydroxyl's O", "neighbours_(and_how_many_O_each_metal_has)": "Zn at 2.06 Å (5 O), Zn at 2.12 Å (5 O), In at 2.20 Å (5 O); H at 0.995 Å", "from_the_defect_Å": 1.0, "in_the_perfect_film": "In at 2.12 Å (6 O), Zn at 2.14 Å (5 O), In at 2.16 Å (5 O), Zn at 2.17 Å (5 O)", "moved_from_there_Å": 0.27, "initial-state_shift_in_r²SCAN_eV": -0.05, "of_which_the_change_from_the_perfect_film_eV": 0.6, "shift_with_the_hole_eV": {"r²SCAN": 0.43, "LAK": 0.52, "HSE06": 0.39}}, {"line": "In 3d of atom 14", "is": "a metal with a share of the trapped electrons", "neighbours": "O at 2.09, 2.12 and 2.15 Å; nearest metal Zn at 2.65 Å", "from_the_defect_Å": 2.56, "in_the_perfect_film": "O at 2.06, 2.10, 2.12, 2.28, 2.38 and 2.49 Å; nearest metal Zn at 2.93 Å", "moved_from_there_Å": 0.87, "s_electrons_gained_in_r²SCAN": 0.18, "initial-state_shift_in_r²SCAN_eV": 0.03, "of_which_the_change_from_the_perfect_film_eV": 0.14, "shift_with_the_hole_eV": {"r²SCAN": -0.47, "LAK": -0.51, "HSE06": -0.5}}, {"line": "Zn 2p of atom 65", "is": "a metal with a share of the trapped electrons", "neighbours": "O at 1.91, 1.98 and 2.08 Å; nearest metal Zn at 2.61 Å", "from_the_defect_Å": 4.59, "in_the_perfect_film": "O at 1.88, 1.97, 1.99 and 2.07 Å; nearest metal Zn at 2.87 Å", "moved_from_there_Å": 0.57, "s_electrons_gained_in_r²SCAN": 0.04, "initial-state_shift_in_r²SCAN_eV": 0.37, "of_which_the_change_from_the_perfect_film_eV": 0.84, "shift_with_the_hole_eV": {"r²SCAN": -0.24, "LAK": -0.3, "HSE06": -0.28}}], "other_atoms_within_4_Å": {"columns": "the atom (and its neighbours), its distance from the defect in Å, its initial-state shift in r²SCAN, and the change in that from the perfect film, in eV", "rows": ["O 76 (In2Zn, was In2Zn2) 1.64 -0.49 -0.18", "In 13 (5 O) 2.51 -0.03 0.10", "Zn 38 (5 O) 2.61 -0.62 -0.22", "O 153 (InGaZn2) 2.72 0.19 -0.07", "Zn 63 (5 O) 2.76 -0.27 -0.07", "O 128 (In2GaZn) 2.77 -0.02 -0.15", "In 8 (5 O) 2.85 0.17 0.10", "O 84 (Ga2Zn, was InGa2) 2.88 0.03 -0.31", "O 157 (InGaZn) 3.05 -0.46 -0.14", "Zn 59 (4 O, was 5 O) 3.08 -0.05 0.12", "O 90 (In2Zn) 3.26 -0.63 -0.23", "In 10 (5 O) 3.33 -0.34 0.00", "Ga 27 (4 O) 3.46 -0.33 -0.13", "O 130 (GaZn3) 3.46 -0.70 -0.20", "O 95 (InZn2) 3.55 -0.12 0.05", "O 82 (InGaZn) 3.56 -0.26 -0.05", "O 134 (InZn3) 3.68 -0.14 0.04", "O 112 (InGaZn, was InGaZn2) 3.69 -0.28 -0.38", "O 87 (InGaZn2) 3.95 -0.59 -0.06"]}, "initial-state_shifts_in_r²SCAN_of_the_cell's_89_O_other_than_a_hydroxyl's": {"mean_change_from_the_perfect_film_of_the_12_within_4_Å_eV": -0.14, "greatest_eV": {"here": 0.8, "at_the_same_sites_in_the_perfect_film": 0.83}, "number_over_+0.8_eV": {"here": 1, "at_the_same_sites_in_the_perfect_film": 2}}, "rough_addition_to_the_shifts_beside_the_defect_if_it_were_alone,_with_no_background_or_free_carriers,_as_a_point_charge_in_the_film's_calculated_static_permittivity_eV": -0.23, "mean_seconds_for_one_hole_on_16_vCPUs,_with_the_last_two_starting_from_r²SCAN's_orbitals": {"the start in PBEsol": 260, "r²SCAN": 431, "LAK": 547, "HSE06": 2572}, "run_times": ["r²SCAN ground state, with core levels and field gradients, in VASP, 2 runs (162 to 163 atoms): 608 to 686 s each on 16 vCPUs (AMD EPYC, Intel Xeon).", "single points with a core hole in r²SCAN, then LAK, then HSE06, in VASP, 3 runs (163 atoms): 2,989 to 4,841 s each on 16 vCPUs (AMD EPYC, Intel Xeon).", "LAK ground state, with core levels and field gradients, in VASP (163 atoms): 1,102 s on 16 vCPUs (AMD EPYC).", "HSE06 ground state, with core levels and field gradients, in VASP (163 atoms): 4,223 s on 16 vCPUs (Intel Xeon)."]}